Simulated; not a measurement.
{"material": "amorphous Ga₁O₁.₂₉N₀.₁₄ on 4H-SiC", "family": "amorphous insulators on GaN and silicon carbide", "design": {"channel": "4H-SiC", "host": "Ga", "guest": null, "share": 0.3, "nitrogen": 0.1}, "what": "one periodic stack of amorphous Ga₁O₁.₂₉N₀.₁₄ and 4H-SiC(0001), with two interfaces", "formula": "Ga48C120H24N8O72Si120", "method": "Quenched from the melt with the learned potential PET-MAD, and partly relaxed in r²SCAN with the channel's inner planes held. The barriers use this stack's line-up, HSE06 edges for the channel, and dielectric-dependent PBE0 edges for the vibrating glass. The channel is two mirrored halves, whose backs are capped with hydrogen and face each other across a gap.", "check_against_measurements": {"summary": "Barriers for holes were compared with 18 photoemission values from three groups, mostly of simple oxides on GaN. A change of insulator within one group's values was 0.63 eV off, against 1.03 eV for predicting no change, but among the metal oxides alone it was hardly better than predicting no change. Barriers for electrons failed the same check (1.6 eV off, no better than no change), and oxynitrides, the interface's own dipole and the other properties are unchecked.", "properties": {"barrier for holes": {"bar": "missed, with an error in a change of 0.63 eV, where 0.5 was allowed and predicting no change gives 1.03", "least_change_taken_as_resolved": "0.65 eV"}}, "failed": {"barrier for electrons": "an error in a change of 1.63 eV, against a bar of 0.50 and 1.60 for predicting no change"}}, "known_limit": "Against 12 measured cases on GaN and SiC, ten of this method's conduction edges were within about 0.8 eV, as often high as low. MgO's was about 3 eV too low, and that of an oxide of Al and Ti 1.5 eV too high. So a change in the barrier for electrons between insulators was no better than predicting none.", "caveats": ["By our own rule, a cell is partly crystallised if its cations' strongest Bragg peak is over half a perfect crystal's. Glassy ones have 0.15 to 0.4 of it, and some lie between.", "The hybrid's gaps of these glasses can miss those of real films by about 2 eV either way. Silica's is 9.9 eV against a measured 8.9 (Afanas'ev and Stesmans, 2000), and MgO's barriers on GaN are 2.3 eV for holes and 0.1 for electrons, against a measured 1.2 and 2.8 (Supardan and colleagues, 2019)."], "quench_ps": 14.7, "partly_crystallised": false, "strongest_bragg_peak_of_the_cations": 0.32, "barriers_ev": {"electrons": -1.163, "holes": 2.315}, "r2scan_gap_at_one_k_point_ev": 1.481, "largest_force_left_ev_angstrom": 0.108, "structure_from_learned_potential": {"lattice_angstrom": [[9.228, 5.328, 0.0], [-9.228, 5.328, 0.0], [0.0, 0.0, 45.203]], "sites_fractional": [["Si", 0.0003, 0.5018, 0.6082], ["Si", 0.1627, 0.836, 0.6044], ["Si", 0.9984, 0.0016, 0.6073], ["Si", 0.1654, 0.335, 0.6075], ["Si", 0.3333, 0.673, 0.6055], ["Si", 0.3284, 0.169, 0.606], ["Si", 0.4974, 0.5057, 0.6058], ["Si", 0.6639, 0.8371, 0.6062], ["Si", 0.4954, 0.0064, 0.607], ["Si", 0.663, 0.3371, 0.6078], ["Si", 0.8312, 0.6678, 0.6068], ["Si", 0.8298, 0.1671, 0.608], ["C", 0.1646, 0.6682, 0.5923], ["C", 0.3299, 0.0032, 0.5917], ["C", 0.1641, 0.1688, 0.5924], ["C", 0.3311, 0.5039, 0.5924], ["C", 0.4992, 0.8398, 0.5923], ["C", 0.4971, 0.3368, 0.5928], ["C", 0.6659, 0.6698, 0.5926], ["C", 0.8317, 0.0019, 0.5926], ["C", 0.6643, 0.1708, 0.5936], ["C", 0.8325, 0.501, 0.5935], ["C", 0.9958, 0.8336, 0.592], ["C", 0.9982, 0.335, 0.5939], ["Si", 0.166, 0.6664, 0.5506], ["Si", 0.3329, 0.0007, 0.5503], ["Si", 0.166, 0.167, 0.5509], ["Si", 0.3328, 0.5004, 0.5507], ["Si", 0.5001, 0.835, 0.5506], ["Si", 0.4995, 0.3339, 0.5509], ["Si", 0.6669, 0.6673, 0.5507], ["Si", 0.8332, 0.0004, 0.551], ["Si", 0.6664, 0.1674, 0.5513], ["Si", 0.8333, 0.4998, 0.5513], ["Si", 0.9988, 0.8332, 0.5506], ["Si", 0.9995, 0.3335, 0.5515], ["C", 0.1667, 0.5, 0.5367], ["C", 0.3333, 0.8333, 0.5367], ["C", 0.1667, 1.0, 0.5367], ["C", 0.3333, 0.3333, 0.5367], ["C", 0.5, 0.6667, 0.5367], ["C", 0.5, 0.1667, 0.5367], ["C", 0.6667, 0.5, 0.5367], ["C", 0.8333, 0.8333, 0.5367], ["C", 0.6667, 1.0, 0.5367], ["C", 0.8333, 0.3333, 0.5367], ["C", 0.0, 0.6667, 0.5367], ["C", 0.0, 0.1667, 0.5367], ["Si", 0.1667, 0.5, 0.4948], ["Si", 0.3333, 0.8333, 0.4948], ["Si", 0.1667, 1.0, 0.4948], ["Si", 0.3333, 0.3333, 0.4948], ["Si", 0.5, 0.6667, 0.4948], ["Si", 0.5, 0.1667, 0.4948], ["Si", 0.6667, 0.5, 0.4948], ["Si", 0.8333, 0.8333, 0.4948], ["Si", 0.6667, 1.0, 0.4948], ["Si", 0.8333, 0.3333, 0.4948], ["Si", 0.0, 0.6667, 0.4948], ["Si", 0.0, 0.1667, 0.4948], ["C", 0.1667, 0.6667, 0.4809], ["C", 0.3333, 0.0, 0.4809], ["C", 0.1667, 0.1667, 0.4809], ["C", 0.3333, 0.5, 0.4809], ["C", 0.5, 0.8333, 0.4809], ["C", 0.5, 0.3333, 0.4809], ["C", 0.6667, 0.6667, 0.4809], ["C", 0.8333, 0.0, 0.4809], ["C", 0.6667, 0.1667, 0.4809], ["C", 0.8333, 0.5, 0.4809], ["C", 0.0, 0.8333, 0.4809], ["C", 0.0, 0.3333, 0.4809], ["Si", 0.1667, 0.6667, 0.4391], ["Si", 0.3333, 0.0, 0.4391], ["Si", 0.1667, 0.1667, 0.4391], ["Si", 0.3333, 0.5, 0.4391], ["Si", 0.5, 0.8333, 0.4391], ["Si", 0.5, 0.3333, 0.4391], ["Si", 0.6667, 0.6667, 0.4391], ["Si", 0.8333, 0.0, 0.4391], ["Si", 0.6667, 0.1667, 0.4391], ["Si", 0.8333, 0.5, 0.4391], ["Si", 0.0, 0.8333, 0.4391], ["Si", 0.0, 0.3333, 0.4391], ["C", 1.0, 0.5, 0.4253], ["C", 0.1667, 0.8333, 0.4253], ["C", 0.0, 0.0, 0.4253], ["C", 0.1667, 0.3333, 0.4253], ["C", 0.3333, 0.6667, 0.4253], ["C", 0.3333, 0.1667, 0.4253], ["C", 0.5, 0.5, 0.4253], ["C", 0.6667, 0.8333, 0.4253], ["C", 0.5, 1.0, 0.4253], ["C", 0.6667, 0.3333, 0.4253], ["C", 0.8333, 0.6667, 0.4253], ["C", 0.8333, 0.1667, 0.4253], ["Si", 1.0, 0.5, 0.3834], ["Si", 0.1667, 0.8333, 0.3834], ["Si", 0.0, 0.0, 0.3834], ["Si", 0.1667, 0.3333, 0.3834], ["Si", 0.3333, 0.6667, 0.3834], ["Si", 0.3333, 0.1667, 0.3834], ["Si", 0.5, 0.5, 0.3834], ["Si", 0.6667, 0.8333, 0.3834], ["Si", 0.5, 1.0, 0.3834], ["Si", 0.6667, 0.3333, 0.3834], ["Si", 0.8333, 0.6667, 0.3834], ["Si", 0.8333, 0.1667, 0.3834], ["C", 0.1667, 0.6667, 0.3695], ["C", 0.3333, 0.0, 0.3695], ["C", 0.1667, 0.1667, 0.3695], ["C", 0.3333, 0.5, 0.3695], ["C", 0.5, 0.8333, 0.3695], ["C", 0.5, 0.3333, 0.3695], ["C", 0.6667, 0.6667, 0.3695], ["C", 0.8333, 0.0, 0.3695], ["C", 0.6667, 0.1667, 0.3695], ["C", 0.8333, 0.5, 0.3695], ["C", 0.0, 0.8333, 0.3695], ["C", 0.0, 0.3333, 0.3695], ["H", 0.1667, 0.6667, 0.3458], ["H", 0.3333, 0.0, 0.3458], ["H", 0.1667, 0.1667, 0.3458], ["H", 0.3333, 0.5, 0.3458], ["H", 0.5, 0.8333, 0.3458], ["H", 0.5, 0.3333, 0.3458], ["H", 0.6667, 0.6667, 0.3458], ["H", 0.8333, 0.0, 0.3458], ["H", 0.6667, 0.1667, 0.3458], ["H", 0.8333, 0.5, 0.3458], ["H", 0.0, 0.8333, 0.3458], ["H", 0.0, 0.3333, 0.3458], ["Si", 0.0044, 0.5074, 0.9999], ["Si", 0.1707, 0.8404, 0.0008], ["Si", 0.0042, 0.0016, 0.9999], ["Si", 0.1735, 0.339, 0.0001], ["Si", 0.3348, 0.6726, 0.999], ["Si", 0.3419, 0.1719, 0.001], ["Si", 0.5026, 0.5011, 0.0004], ["Si", 0.6686, 0.8351, 0.9996], ["Si", 0.5048, 0.0054, 0.9999], ["Si", 0.673, 0.3376, 0.0011], ["Si", 0.8326, 0.6669, 0.0002], ["Si", 0.8402, 0.1741, 0.9989], ["C", 0.17, 0.6724, 0.0137], ["C", 0.3375, 0.0044, 0.0145], ["C", 0.1711, 0.1689, 0.0133], ["C", 0.3381, 0.5065, 0.0137], ["C", 0.5024, 0.8365, 0.0135], ["C", 0.5048, 0.3369, 0.0145], ["C", 0.6678, 0.6688, 0.014], ["C", 0.8371, 0.0036, 0.0128], ["C", 0.6719, 0.1704, 0.0138], ["C", 0.8376, 0.5037, 0.0144], ["C", 0.001, 0.8346, 0.0138], ["C", 0.0052, 0.3397, 0.0133], ["Si", 0.1673, 0.6675, 0.0556], ["Si", 0.3341, 0.0006, 0.056], ["Si", 0.1672, 0.1668, 0.0555], ["Si", 0.3343, 0.5017, 0.0555], ["Si", 0.5002, 0.8335, 0.0554], ["Si", 0.5006, 0.3338, 0.0561], ["Si", 0.6666, 0.667, 0.0557], ["Si", 0.8339, 0.0006, 0.0552], ["Si", 0.6677, 0.167, 0.0556], ["Si", 0.8343, 0.5006, 0.0559], ["Si", 0.9999, 0.8334, 0.0557], ["Si", 0.0006, 0.3345, 0.0553], ["C", 0.1667, 0.5, 0.0695], ["C", 0.3333, 0.8333, 0.0695], ["C", 0.1667, 1.0, 0.0695], ["C", 0.3333, 0.3333, 0.0695], ["C", 0.5, 0.6667, 0.0695], ["C", 0.5, 0.1667, 0.0695], ["C", 0.6667, 0.5, 0.0695], ["C", 0.8333, 0.8333, 0.0695], ["C", 0.6667, 1.0, 0.0695], ["C", 0.8333, 0.3333, 0.0695], ["C", 0.0, 0.6667, 0.0695], ["C", 0.0, 0.1667, 0.0695], ["Si", 0.1667, 0.5, 0.1114], ["Si", 0.3333, 0.8333, 0.1114], ["Si", 0.1667, 1.0, 0.1114], ["Si", 0.3333, 0.3333, 0.1114], ["Si", 0.5, 0.6667, 0.1114], ["Si", 0.5, 0.1667, 0.1114], ["Si", 0.6667, 0.5, 0.1114], ["Si", 0.8333, 0.8333, 0.1114], ["Si", 0.6667, 1.0, 0.1114], ["Si", 0.8333, 0.3333, 0.1114], ["Si", 0.0, 0.6667, 0.1114], ["Si", 0.0, 0.1667, 0.1114], ["C", 0.1667, 0.6667, 0.1254], ["C", 0.3333, 0.0, 0.1254], ["C", 0.1667, 0.1667, 0.1254], ["C", 0.3333, 0.5, 0.1254], ["C", 0.5, 0.8333, 0.1254], ["C", 0.5, 0.3333, 0.1254], ["C", 0.6667, 0.6667, 0.1254], ["C", 0.8333, 0.0, 0.1254], ["C", 0.6667, 0.1667, 0.1254], ["C", 0.8333, 0.5, 0.1254], ["C", 0.0, 0.8333, 0.1254], ["C", 0.0, 0.3333, 0.1254], ["Si", 0.1667, 0.6667, 0.1671], ["Si", 0.3333, 0.0, 0.1671], ["Si", 0.1667, 0.1667, 0.1671], ["Si", 0.3333, 0.5, 0.1671], ["Si", 0.5, 0.8333, 0.1671], ["Si", 0.5, 0.3333, 0.1671], ["Si", 0.6667, 0.6667, 0.1671], ["Si", 0.8333, 0.0, 0.1671], ["Si", 0.6667, 0.1667, 0.1671], ["Si", 0.8333, 0.5, 0.1671], ["Si", 0.0, 0.8333, 0.1671], ["Si", 0.0, 0.3333, 0.1671], ["C", 1.0, 0.5, 0.1809], ["C", 0.1667, 0.8333, 0.1809], ["C", 0.0, 0.0, 0.1809], ["C", 0.1667, 0.3333, 0.1809], ["C", 0.3333, 0.6667, 0.1809], ["C", 0.3333, 0.1667, 0.1809], ["C", 0.5, 0.5, 0.1809], ["C", 0.6667, 0.8333, 0.1809], ["C", 0.5, 1.0, 0.1809], ["C", 0.6667, 0.3333, 0.1809], ["C", 0.8333, 0.6667, 0.1809], ["C", 0.8333, 0.1667, 0.1809], ["Si", 1.0, 0.5, 0.2228], ["Si", 0.1667, 0.8333, 0.2228], ["Si", 0.0, 0.0, 0.2228], ["Si", 0.1667, 0.3333, 0.2228], ["Si", 0.3333, 0.6667, 0.2228], ["Si", 0.3333, 0.1667, 0.2228], ["Si", 0.5, 0.5, 0.2228], ["Si", 0.6667, 0.8333, 0.2228], ["Si", 0.5, 1.0, 0.2228], ["Si", 0.6667, 0.3333, 0.2228], ["Si", 0.8333, 0.6667, 0.2228], ["Si", 0.8333, 0.1667, 0.2228], ["C", 0.1667, 0.6667, 0.2368], ["C", 0.3333, 0.0, 0.2368], ["C", 0.1667, 0.1667, 0.2368], ["C", 0.3333, 0.5, 0.2368], ["C", 0.5, 0.8333, 0.2368], ["C", 0.5, 0.3333, 0.2368], ["C", 0.6667, 0.6667, 0.2368], ["C", 0.8333, 0.0, 0.2368], ["C", 0.6667, 0.1667, 0.2368], ["C", 0.8333, 0.5, 0.2368], ["C", 0.0, 0.8333, 0.2368], ["C", 0.0, 0.3333, 0.2368], ["H", 0.1667, 0.6667, 0.2604], ["H", 0.3333, 0.0, 0.2604], ["H", 0.1667, 0.1667, 0.2604], ["H", 0.3333, 0.5, 0.2604], ["H", 0.5, 0.8333, 0.2604], ["H", 0.5, 0.3333, 0.2604], ["H", 0.6667, 0.6667, 0.2604], ["H", 0.8333, 0.0, 0.2604], ["H", 0.6667, 0.1667, 0.2604], ["H", 0.8333, 0.5, 0.2604], ["H", 0.0, 0.8333, 0.2604], ["H", 0.0, 0.3333, 0.2604], ["O", 0.0064, 0.8286, 0.6949], ["O", 0.6596, 0.9972, 0.799], ["O", 0.4552, 0.5939, 0.9154], ["O", 0.481, 0.3524, 0.6854], ["O", 0.9977, 0.4535, 0.8541], ["O", 0.0095, 0.689, 0.9183], ["Ga", 0.8458, 0.9507, 0.9399], ["Ga", 0.7748, 0.346, 0.7106], ["O", 0.062, 0.2148, 0.7463], ["Ga", 0.8535, 0.2794, 0.8391], ["Ga", 0.7244, 0.6923, 0.7869], ["O", 0.2679, 0.9344, 0.911], ["Ga", 0.9246, 0.2727, 0.9273], ["O", 0.9516, 0.3487, 0.7003], ["O", 0.8045, 0.5292, 0.6944], ["O", 0.01, 0.5154, 0.6449], ["Ga", 0.7042, 0.3909, 0.8868], ["O", 0.1173, 0.3935, 0.9148], ["O", 0.3931, 0.2541, 0.7516], ["O", 0.0112, 0.994, 0.9628], ["Ga", 0.0808, 0.3239, 0.7818], ["O", 0.7749, 0.785, 0.9135], ["O", 0.576, 0.8608, 0.7414], ["Ga", 0.7755, 0.947, 0.8221], ["O", 0.5504, 0.7091, 0.7977], ["O", 0.2961, 0.9971, 0.6882], ["N", 0.8888, 0.0903, 0.9093], ["O", 0.3458, 0.7721, 0.8042], ["O", 0.3419, 0.5949, 0.8569], ["Ga", 0.1288, 0.5046, 0.6813], ["O", 0.176, 0.8544, 0.9642], ["Ga", 0.7144, 0.1718, 0.7793], ["O", 0.1874, 0.3439, 0.9648], ["O", 0.3222, 0.1687, 0.6427], ["O", 0.8402, 0.38, 0.913], ["Ga", 0.8798, 0.6862, 0.7219], ["Ga", 0.0686, 0.1269, 0.89], ["Ga", 0.8314, 0.9975, 0.6592], ["O", 0.6615, 0.4861, 0.9188], ["O", 0.8277, 0.6534, 0.6437], ["O", 0.4728, 0.0147, 0.643], ["Ga", 0.2829, 0.8775, 0.8266], ["O", 0.9234, 0.5972, 0.8023], ["Ga", 0.545, 0.9966, 0.7176], ["Ga", 0.3231, 0.8455, 0.6656], ["O", 0.7715, 0.4201, 0.7491], ["O", 0.8183, 0.9972, 0.701], ["O", 0.7657, 0.7321, 0.7446], ["Ga", 0.3134, 0.3521, 0.6706], ["O", 0.308, 0.5131, 0.6877], ["Ga", 0.0566, 0.9782, 0.7887], ["N", 0.9933, 0.9957, 0.6447], ["Ga", 0.5102, 0.2063, 0.8297], ["O", 0.8103, 0.098, 0.8499], ["Ga", 0.2858, 0.4952, 0.9393], ["Ga", 0.3543, 0.0697, 0.7679], ["O", 0.2332, 0.9816, 0.802], ["Ga", 0.7259, 0.986, 0.8841], ["Ga", 0.3728, 0.6138, 0.8166], ["Ga", 0.633, 0.6406, 0.9376], ["O", 0.2085, 0.1551, 0.9154], ["O", 0.6462, 0.3408, 0.6441], ["Ga", 0.1384, 0.0127, 0.6703], ["O", 0.097, 0.1619, 0.8023], ["Ga", 0.5238, 0.3103, 0.9405], ["N", 0.6657, 0.8288, 0.9609], ["Ga", 0.4826, 0.1842, 0.6679], ["O", 0.1565, 0.8358, 0.6408], ["Ga", 0.9991, 0.6782, 0.6654], ["Ga", 0.9163, 0.1798, 0.72], ["Ga", 0.4228, 0.714, 0.8894], ["Ga", 0.1699, 0.6961, 0.9386], ["Ga", 0.154, 0.4687, 0.8762], ["O", 0.6979, 0.8294, 0.8584], ["N", 0.8714, 0.8609, 0.8045], ["O", 0.625, 0.6734, 0.6903], ["N", 0.3276, 0.6803, 0.9597], ["Ga", 0.2396, 0.2768, 0.8296], ["O", 0.821, 0.1519, 0.6437], ["O", 0.6032, 0.1781, 0.6986], ["O", 0.6171, 0.5031, 0.7927], ["O", 0.3437, 0.6933, 0.6417], ["Ga", 0.8173, 0.7661, 0.8746], ["O", 0.2494, 0.4289, 0.8065], ["Ga", 0.1866, 0.8355, 0.7197], ["O", 0.0958, 0.481, 0.7627], ["O", 0.175, 0.3425, 0.6433], ["Ga", 0.6479, 0.5156, 0.6683], ["O", 0.8185, 0.5947, 0.8667], ["O", 0.5052, 0.0052, 0.964], ["O", 0.6927, 0.299, 0.8504], ["O", 0.6588, 0.8386, 0.6427], ["O", 0.4007, 0.2806, 0.8414], ["O", 0.8511, 0.1779, 0.9631], ["O", 0.5336, 0.22, 0.9051], ["O", 0.0294, 0.7079, 0.7456], ["Ga", 0.1039, 0.822, 0.8883], ["Ga", 0.5874, 0.3641, 0.7677], ["Ga", 0.5124, 0.857, 0.9452], ["O", 0.0107, 0.9238, 0.8763], ["Ga", 0.2125, 0.1847, 0.733], ["N", 0.5372, 0.912, 0.9021], ["O", 0.4996, 0.5223, 0.6424], ["O", 0.1338, 0.2803, 0.8628], ["O", 0.8139, 0.6533, 0.9641], ["O", 0.7469, 0.1518, 0.7399], ["Ga", 0.8503, 0.5282, 0.9395], ["Ga", 0.4792, 0.6871, 0.6693], ["Ga", 0.448, 0.0303, 0.8924], ["O", 0.4266, 0.0214, 0.8508], ["O", 0.3596, 0.1733, 0.964], ["O", 0.1322, 0.7611, 0.8518], ["O", 0.0063, 0.527, 0.9631], ["O", 0.8899, 0.2804, 0.7992], ["N", 0.1603, 0.693, 0.6896], ["N", 0.5473, 0.187, 0.7887], ["Ga", 0.2015, 0.0238, 0.9413], ["O", 0.4804, 0.8537, 0.6883], ["O", 0.6806, 0.3478, 0.965], ["Ga", 0.9705, 0.5414, 0.7685], ["O", 0.1784, 0.1832, 0.6936], ["Ga", 0.9564, 0.5982, 0.8402], ["Ga", 0.5119, 0.8422, 0.7792], ["Ga", 0.6905, 0.8133, 0.719], ["O", 0.1512, 0.0044, 0.7508], ["O", 0.5012, 0.4855, 0.9636], ["O", 0.3742, 0.9394, 0.7428], ["O", 0.2335, 0.6589, 0.9008]]}, "structure_after_r2scan": {"lattice_angstrom": [[9.228, 5.328, 0.0], [-9.228, 5.328, 0.0], [0.0, 0.0, 45.203]], "sites_fractional": [["Si", 0.9994, 0.4975, 0.6075], ["Si", 0.162, 0.832, 0.6042], ["Si", 0.9982, 0.9974, 0.6071], ["Si", 0.1645, 0.3314, 0.6075], ["Si", 0.3327, 0.6689, 0.6051], ["Si", 0.3276, 0.1653, 0.6058], ["Si", 0.4967, 0.5016, 0.6055], ["Si", 0.663, 0.8326, 0.6058], ["Si", 0.4946, 0.0021, 0.6066], ["Si", 0.6623, 0.3328, 0.6074], ["Si", 0.8304, 0.6636, 0.6066], ["Si", 0.8292, 0.1629, 0.6079], ["C", 0.1642, 0.6651, 0.5922], ["C", 0.3291, 0.9998, 0.5917], ["C", 0.1635, 0.1657, 0.5924], ["C", 0.3303, 0.5002, 0.5924], ["C", 0.4985, 0.8362, 0.5923], ["C", 0.4965, 0.3333, 0.5928], ["C", 0.6653, 0.6661, 0.5926], ["C", 0.8312, 0.9982, 0.5926], ["C", 0.664, 0.167, 0.5936], ["C", 0.8316, 0.4974, 0.5933], ["C", 0.9954, 0.8302, 0.592], ["C", 0.9973, 0.3309, 0.5938], ["Si", 0.166, 0.6659, 0.5505], ["Si", 0.3326, 0.0001, 0.5503], ["Si", 0.1659, 0.1665, 0.5508], ["Si", 0.3326, 0.4997, 0.5506], ["Si", 0.5001, 0.8344, 0.5506], ["Si", 0.4993, 0.3332, 0.5508], ["Si", 0.6669, 0.6667, 0.5506], ["Si", 0.8332, 0.9998, 0.5509], ["Si", 0.6663, 0.1668, 0.5513], ["Si", 0.8331, 0.4992, 0.5511], ["Si", 0.9988, 0.8326, 0.5505], ["Si", 0.9994, 0.3327, 0.5514], ["C", 0.1667, 0.5, 0.5367], ["C", 0.3333, 0.8333, 0.5367], ["C", 0.1667, 1.0, 0.5367], ["C", 0.3333, 0.3333, 0.5367], ["C", 0.5, 0.6667, 0.5367], ["C", 0.5, 0.1667, 0.5367], ["C", 0.6667, 0.5, 0.5367], ["C", 0.8333, 0.8333, 0.5367], ["C", 0.6667, 1.0, 0.5367], ["C", 0.8333, 0.3333, 0.5367], ["C", 0.0, 0.6667, 0.5367], ["C", 0.0, 0.1667, 0.5367], ["Si", 0.1667, 0.5, 0.4948], ["Si", 0.3333, 0.8333, 0.4948], ["Si", 0.1667, 1.0, 0.4948], ["Si", 0.3333, 0.3333, 0.4948], ["Si", 0.5, 0.6667, 0.4948], ["Si", 0.5, 0.1667, 0.4948], ["Si", 0.6667, 0.5, 0.4948], ["Si", 0.8333, 0.8333, 0.4948], ["Si", 0.6667, 1.0, 0.4948], ["Si", 0.8333, 0.3333, 0.4948], ["Si", 0.0, 0.6667, 0.4948], ["Si", 0.0, 0.1667, 0.4948], ["C", 0.1667, 0.6667, 0.4809], ["C", 0.3333, 0.0, 0.4809], ["C", 0.1667, 0.1667, 0.4809], ["C", 0.3333, 0.5, 0.4809], ["C", 0.5, 0.8333, 0.4809], ["C", 0.5, 0.3333, 0.4809], ["C", 0.6667, 0.6667, 0.4809], ["C", 0.8333, 0.0, 0.4809], ["C", 0.6667, 0.1667, 0.4809], ["C", 0.8333, 0.5, 0.4809], ["C", 0.0, 0.8333, 0.4809], ["C", 0.0, 0.3333, 0.4809], ["Si", 0.1667, 0.6667, 0.4391], ["Si", 0.3333, 0.0, 0.4391], ["Si", 0.1667, 0.1667, 0.4391], ["Si", 0.3333, 0.5, 0.4391], ["Si", 0.5, 0.8333, 0.4391], ["Si", 0.5, 0.3333, 0.4391], ["Si", 0.6667, 0.6667, 0.4391], ["Si", 0.8333, 0.0, 0.4391], ["Si", 0.6667, 0.1667, 0.4391], ["Si", 0.8333, 0.5, 0.4391], ["Si", 0.0, 0.8333, 0.4391], ["Si", 0.0, 0.3333, 0.4391], ["C", 1.0, 0.5, 0.4253], ["C", 0.1667, 0.8333, 0.4253], ["C", 0.0, 0.0, 0.4253], ["C", 0.1667, 0.3333, 0.4253], ["C", 0.3333, 0.6667, 0.4253], ["C", 0.3333, 0.1667, 0.4253], ["C", 0.5, 0.5, 0.4253], ["C", 0.6667, 0.8333, 0.4253], ["C", 0.5, 1.0, 0.4253], ["C", 0.6667, 0.3333, 0.4253], ["C", 0.8333, 0.6667, 0.4253], ["C", 0.8333, 0.1667, 0.4253], ["Si", 1.0, 0.5, 0.3834], ["Si", 0.1667, 0.8333, 0.3834], ["Si", 0.0, 0.0, 0.3834], ["Si", 0.1667, 0.3333, 0.3834], ["Si", 0.3333, 0.6667, 0.3834], ["Si", 0.3333, 0.1667, 0.3834], ["Si", 0.5, 0.5, 0.3834], ["Si", 0.6667, 0.8333, 0.3834], ["Si", 0.5, 1.0, 0.3834], ["Si", 0.6667, 0.3333, 0.3834], ["Si", 0.8333, 0.6667, 0.3834], ["Si", 0.8333, 0.1667, 0.3834], ["C", 0.1667, 0.6667, 0.3695], ["C", 0.3333, 0.0, 0.3695], ["C", 0.1667, 0.1667, 0.3695], ["C", 0.3333, 0.5, 0.3695], ["C", 0.5, 0.8333, 0.3695], ["C", 0.5, 0.3333, 0.3695], ["C", 0.6667, 0.6667, 0.3695], ["C", 0.8333, 0.0, 0.3695], ["C", 0.6667, 0.1667, 0.3695], ["C", 0.8333, 0.5, 0.3695], ["C", 0.0, 0.8333, 0.3695], ["C", 0.0, 0.3333, 0.3695], ["H", 0.1667, 0.6667, 0.3458], ["H", 0.3333, 0.0, 0.3458], ["H", 0.1667, 0.1667, 0.3458], ["H", 0.3333, 0.5, 0.3458], ["H", 0.5, 0.8333, 0.3458], ["H", 0.5, 0.3333, 0.3458], ["H", 0.6667, 0.6667, 0.3458], ["H", 0.8333, 0.0, 0.3458], ["H", 0.6667, 0.1667, 0.3458], ["H", 0.8333, 0.5, 0.3458], ["H", 0.0, 0.8333, 0.3458], ["H", 0.0, 0.3333, 0.3458], ["Si", 0.0025, 0.5027, 0.9999], ["Si", 0.1688, 0.8357, 0.0007], ["Si", 0.0027, 0.9977, 0.9997], ["Si", 0.1714, 0.3344, 0.0], ["Si", 0.3327, 0.6676, 0.9989], ["Si", 0.34, 0.1677, 0.0008], ["Si", 0.501, 0.4964, 0.0004], ["Si", 0.6672, 0.8307, 0.9994], ["Si", 0.5031, 0.0009, 0.9996], ["Si", 0.6712, 0.3331, 0.001], ["Si", 0.8312, 0.6625, 0.9999], ["Si", 0.8386, 0.1697, 0.9987], ["C", 0.1684, 0.6683, 0.0136], ["C", 0.3362, 0.0006, 0.0142], ["C", 0.1696, 0.1652, 0.0131], ["C", 0.3366, 0.5023, 0.0136], ["C", 0.501, 0.8325, 0.0133], ["C", 0.5032, 0.3327, 0.0144], ["C", 0.6669, 0.6651, 0.0138], ["C", 0.8357, 0.9999, 0.0126], ["C", 0.6702, 0.1663, 0.0136], ["C", 0.8361, 0.4998, 0.0143], ["C", 0.9995, 0.8309, 0.0136], ["C", 0.0037, 0.3357, 0.0132], ["Si", 0.167, 0.6669, 0.0556], ["Si", 0.3339, 0.0001, 0.0558], ["Si", 0.167, 0.166, 0.0554], ["Si", 0.3341, 0.5011, 0.0555], ["Si", 0.4999, 0.8328, 0.0553], ["Si", 0.5004, 0.3331, 0.056], ["Si", 0.6664, 0.6664, 0.0556], ["Si", 0.8336, 0.9999, 0.0551], ["Si", 0.6674, 0.1664, 0.0555], ["Si", 0.834, 0.5, 0.0558], ["Si", 0.9996, 0.8326, 0.0556], ["Si", 0.0003, 0.3338, 0.0553], ["C", 0.1667, 0.5, 0.0695], ["C", 0.3333, 0.8333, 0.0695], ["C", 0.1667, 1.0, 0.0695], ["C", 0.3333, 0.3333, 0.0695], ["C", 0.5, 0.6667, 0.0695], ["C", 0.5, 0.1667, 0.0695], ["C", 0.6667, 0.5, 0.0695], ["C", 0.8333, 0.8333, 0.0695], ["C", 0.6667, 1.0, 0.0695], ["C", 0.8333, 0.3333, 0.0695], ["C", 0.0, 0.6667, 0.0695], ["C", 0.0, 0.1667, 0.0695], ["Si", 0.1667, 0.5, 0.1114], ["Si", 0.3333, 0.8333, 0.1114], ["Si", 0.1667, 1.0, 0.1114], ["Si", 0.3333, 0.3333, 0.1114], ["Si", 0.5, 0.6667, 0.1114], ["Si", 0.5, 0.1667, 0.1114], ["Si", 0.6667, 0.5, 0.1114], ["Si", 0.8333, 0.8333, 0.1114], ["Si", 0.6667, 1.0, 0.1114], ["Si", 0.8333, 0.3333, 0.1114], ["Si", 0.0, 0.6667, 0.1114], ["Si", 0.0, 0.1667, 0.1114], ["C", 0.1667, 0.6667, 0.1254], ["C", 0.3333, 0.0, 0.1254], ["C", 0.1667, 0.1667, 0.1254], ["C", 0.3333, 0.5, 0.1254], ["C", 0.5, 0.8333, 0.1254], ["C", 0.5, 0.3333, 0.1254], ["C", 0.6667, 0.6667, 0.1254], ["C", 0.8333, 0.0, 0.1254], ["C", 0.6667, 0.1667, 0.1254], ["C", 0.8333, 0.5, 0.1254], ["C", 0.0, 0.8333, 0.1254], ["C", 0.0, 0.3333, 0.1254], ["Si", 0.1667, 0.6667, 0.1671], ["Si", 0.3333, 0.0, 0.1671], ["Si", 0.1667, 0.1667, 0.1671], ["Si", 0.3333, 0.5, 0.1671], ["Si", 0.5, 0.8333, 0.1671], ["Si", 0.5, 0.3333, 0.1671], ["Si", 0.6667, 0.6667, 0.1671], ["Si", 0.8333, 0.0, 0.1671], ["Si", 0.6667, 0.1667, 0.1671], ["Si", 0.8333, 0.5, 0.1671], ["Si", 0.0, 0.8333, 0.1671], ["Si", 0.0, 0.3333, 0.1671], ["C", 1.0, 0.5, 0.1809], ["C", 0.1667, 0.8333, 0.1809], ["C", 0.0, 0.0, 0.1809], ["C", 0.1667, 0.3333, 0.1809], ["C", 0.3333, 0.6667, 0.1809], ["C", 0.3333, 0.1667, 0.1809], ["C", 0.5, 0.5, 0.1809], ["C", 0.6667, 0.8333, 0.1809], ["C", 0.5, 1.0, 0.1809], ["C", 0.6667, 0.3333, 0.1809], ["C", 0.8333, 0.6667, 0.1809], ["C", 0.8333, 0.1667, 0.1809], ["Si", 1.0, 0.5, 0.2228], ["Si", 0.1667, 0.8333, 0.2228], ["Si", 0.0, 0.0, 0.2228], ["Si", 0.1667, 0.3333, 0.2228], ["Si", 0.3333, 0.6667, 0.2228], ["Si", 0.3333, 0.1667, 0.2228], ["Si", 0.5, 0.5, 0.2228], ["Si", 0.6667, 0.8333, 0.2228], ["Si", 0.5, 1.0, 0.2228], ["Si", 0.6667, 0.3333, 0.2228], ["Si", 0.8333, 0.6667, 0.2228], ["Si", 0.8333, 0.1667, 0.2228], ["C", 0.1667, 0.6667, 0.2368], ["C", 0.3333, 0.0, 0.2368], ["C", 0.1667, 0.1667, 0.2368], ["C", 0.3333, 0.5, 0.2368], ["C", 0.5, 0.8333, 0.2368], ["C", 0.5, 0.3333, 0.2368], ["C", 0.6667, 0.6667, 0.2368], ["C", 0.8333, 0.0, 0.2368], ["C", 0.6667, 0.1667, 0.2368], ["C", 0.8333, 0.5, 0.2368], ["C", 0.0, 0.8333, 0.2368], ["C", 0.0, 0.3333, 0.2368], ["H", 0.1667, 0.6667, 0.2604], ["H", 0.3333, 0.0, 0.2604], ["H", 0.1667, 0.1667, 0.2604], ["H", 0.3333, 0.5, 0.2604], ["H", 0.5, 0.8333, 0.2604], ["H", 0.5, 0.3333, 0.2604], ["H", 0.6667, 0.6667, 0.2604], ["H", 0.8333, 0.0, 0.2604], ["H", 0.6667, 0.1667, 0.2604], ["H", 0.8333, 0.5, 0.2604], ["H", 0.0, 0.8333, 0.2604], ["H", 0.0, 0.3333, 0.2604], ["O", 0.005, 0.8145, 0.695], ["O", 0.6566, 0.9716, 0.798], ["O", 0.452, 0.581, 0.9154], ["O", 0.4804, 0.3417, 0.6853], ["O", 0.9944, 0.4342, 0.8534], ["O", 0.0056, 0.6773, 0.918], ["Ga", 0.8422, 0.9382, 0.9397], ["Ga", 0.7741, 0.3325, 0.7089], ["O", 0.0589, 0.1959, 0.7462], ["Ga", 0.8498, 0.2599, 0.8385], ["Ga", 0.721, 0.6687, 0.7865], ["O", 0.2656, 0.9204, 0.9105], ["Ga", 0.9214, 0.2593, 0.9269], ["O", 0.9498, 0.3336, 0.7], ["O", 0.803, 0.5153, 0.694], ["O", 0.008, 0.5069, 0.6443], ["Ga", 0.702, 0.3753, 0.8866], ["O", 0.1139, 0.3775, 0.9142], ["O", 0.3912, 0.2319, 0.7508], ["O", 0.0083, 0.9866, 0.9626], ["Ga", 0.0775, 0.3024, 0.7817], ["O", 0.7709, 0.7721, 0.9132], ["O", 0.5693, 0.8364, 0.7406], ["Ga", 0.7725, 0.9252, 0.8219], ["O", 0.5463, 0.6841, 0.7974], ["O", 0.2932, 0.9842, 0.6883], ["N", 0.8835, 0.076, 0.9088], ["O", 0.3438, 0.7501, 0.8041], ["O", 0.3366, 0.5778, 0.8569], ["Ga", 0.1298, 0.4919, 0.6796], ["O", 0.1734, 0.8459, 0.964], ["Ga", 0.7103, 0.1467, 0.7788], ["O", 0.1853, 0.3378, 0.9647], ["O", 0.3208, 0.1626, 0.6428], ["O", 0.8387, 0.3682, 0.9128], ["Ga", 0.8796, 0.6712, 0.7215], ["Ga", 0.062, 0.1097, 0.8898], ["Ga", 0.83, 0.9889, 0.6587], ["O", 0.6576, 0.4728, 0.9183], ["O", 0.8268, 0.646, 0.6436], ["O", 0.4711, 0.0074, 0.6428], ["Ga", 0.2816, 0.8561, 0.8263], ["O", 0.916, 0.5713, 0.8019], ["Ga", 0.5465, 0.9817, 0.7174], ["Ga", 0.3226, 0.8359, 0.6651], ["O", 0.7697, 0.3976, 0.7482], ["O", 0.8187, 0.9825, 0.7007], ["O", 0.7647, 0.7151, 0.7445], ["Ga", 0.3113, 0.3395, 0.6704], ["O", 0.309, 0.5024, 0.6875], ["Ga", 0.0538, 0.9547, 0.7887], ["N", 0.9925, 0.9882, 0.6446], ["Ga", 0.5089, 0.1858, 0.829], ["O", 0.8046, 0.0779, 0.8493], ["Ga", 0.282, 0.487, 0.9391], ["Ga", 0.351, 0.0482, 0.7674], ["O", 0.2307, 0.9578, 0.8014], ["Ga", 0.7215, 0.9674, 0.8837], ["Ga", 0.3698, 0.5913, 0.8165], ["Ga", 0.6307, 0.6298, 0.9379], ["O", 0.2031, 0.1382, 0.9147], ["O", 0.6453, 0.3336, 0.644], ["Ga", 0.1363, 0.0002, 0.6698], ["O", 0.0927, 0.1379, 0.8022], ["Ga", 0.5223, 0.2979, 0.94], ["N", 0.6625, 0.8203, 0.9605], ["Ga", 0.4822, 0.1745, 0.6675], ["O", 0.1549, 0.8286, 0.6409], ["Ga", 0.998, 0.6672, 0.6648], ["Ga", 0.9154, 0.1647, 0.7195], ["Ga", 0.4173, 0.6983, 0.8893], ["Ga", 0.1666, 0.6867, 0.9386], ["Ga", 0.1502, 0.4501, 0.8756], ["O", 0.6939, 0.81, 0.8582], ["N", 0.8674, 0.8381, 0.8042], ["O", 0.6249, 0.6611, 0.6898], ["N", 0.325, 0.6724, 0.9592], ["Ga", 0.2347, 0.2536, 0.8294], ["O", 0.8207, 0.1446, 0.6437], ["O", 0.6018, 0.1647, 0.6982], ["O", 0.6137, 0.4792, 0.7916], ["O", 0.342, 0.6846, 0.6416], ["Ga", 0.8132, 0.7472, 0.8747], ["O", 0.2459, 0.4064, 0.8065], ["Ga", 0.1848, 0.8175, 0.7191], ["O", 0.0926, 0.4606, 0.7632], ["O", 0.173, 0.3362, 0.6435], ["Ga", 0.6467, 0.5049, 0.6676], ["O", 0.8141, 0.5761, 0.8661], ["O", 0.5033, 0.9972, 0.9636], ["O", 0.6896, 0.2798, 0.8504], ["O", 0.6579, 0.8314, 0.6425], ["O", 0.3944, 0.2541, 0.8407], ["O", 0.8486, 0.171, 0.9628], ["O", 0.5315, 0.2047, 0.9048], ["O", 0.0269, 0.6865, 0.7451], ["Ga", 0.1017, 0.8081, 0.8878], ["Ga", 0.5847, 0.3408, 0.7667], ["Ga", 0.509, 0.8479, 0.9451], ["O", 0.0058, 0.9073, 0.8758], ["Ga", 0.2093, 0.1649, 0.7329], ["N", 0.5336, 0.8967, 0.9017], ["O", 0.4982, 0.5144, 0.6423], ["O", 0.1294, 0.2609, 0.8623], ["O", 0.8106, 0.6448, 0.9637], ["O", 0.7415, 0.1263, 0.7395], ["Ga", 0.847, 0.5171, 0.9395], ["Ga", 0.4789, 0.6761, 0.6686], ["Ga", 0.4454, 0.015, 0.8919], ["O", 0.4256, 0.0006, 0.8503], ["O", 0.3576, 0.1659, 0.9634], ["O", 0.128, 0.7439, 0.8514], ["O", 0.0042, 0.52, 0.963], ["O", 0.8853, 0.2561, 0.7987], ["N", 0.1593, 0.6794, 0.6887], ["N", 0.5452, 0.165, 0.7881], ["Ga", 0.2003, 0.013, 0.9413], ["O", 0.4799, 0.8428, 0.6876], ["O", 0.6788, 0.3409, 0.9647], ["Ga", 0.9656, 0.5196, 0.7678], ["O", 0.1764, 0.1698, 0.6937], ["Ga", 0.9533, 0.5797, 0.8398], ["Ga", 0.5082, 0.8167, 0.7785], ["Ga", 0.6916, 0.7983, 0.7188], ["O", 0.1475, 0.9844, 0.7508], ["O", 0.4996, 0.4791, 0.9637], ["O", 0.3729, 0.9213, 0.7421], ["O", 0.2286, 0.643, 0.9009]]}, "definitions": "The barrier for holes is the channel's valence edge less the insulator's, and that for electrons is the insulator's conduction edge less the channel's. By our own rule, the glass's valence edge passes over one filled level for every 20 anions, which in oxides usually puts it 0.2 to 0.7 eV under the highest, and with nitrogen can put it further. Its conduction edge passes over up to as many empty levels that are spread over fewer than ten atoms.", "run_times": ["r²SCAN and HSE06 on the channel's crystal (8 atoms): 8 s on 16 vCPUs (Intel Xeon).", "melt, quench and vibrations of the glass with PET-MAD, 6 runs (124 atoms): 2,705 to 3,780 s each on 4 vCPUs (AMD EPYC).", "r²SCAN relaxation of the glass in the DFT code, 6 runs (124 atoms): 162 to 2,187 s each on 16 vCPUs (AMD EPYC, Intel Xeon).", "levels of the glass in the DFT code, once with HSE06 and twice with dielectric-dependent PBE0, 6 runs (124 atoms): 413 to 1,172 s each on 16 vCPUs (AMD EPYC, Intel Xeon).", "melt and quench of the insulator on the channel with PET-MAD, 10 runs (296 atoms): 1,343 to 1,649 s each on 16 vCPUs (AMD EPYC).", "r²SCAN relaxation of the stack in the DFT code, 10 runs (392 atoms): 170 to 544 s each on 16 vCPUs (Intel Xeon)."]}